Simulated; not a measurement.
{"formula": "CoFeRh4S8", "space_group": "F-43m", "property": "magnetocrystalline anisotropy and orbital moments", "method": {"name": "r²SCAN with spin–orbit coupling, by second variation with a local stand-in for r²SCAN's exchange–correlation kernel in the spins' response", "program": "dft", "known_error": "On insulators with first-row d³ or high-spin d⁵ ions in our tests, it missed the measured anisotropy by up to 0.35 meV per magnetic atom."}, "notes": ["The finest k-mesh has 1,728 points, with 136 empty bands and a smearing of 0.1 eV.", "The remaining notes are on the crystal's structure and ground state.", "r²SCAN's large moments can open a gap in a chalcogenide or pnictide of Fe, Co or Ni that is really a metal, as FeSe is, though a real gap may also be over twice as wide.", "r²SCAN can choose the wrong magnetic order, or give one to a crystal that really has none."], "caution": "Some of these results are doubtful; see the notes after them.", "structure": {"cell": {"a": 9.857}, "sites": [["Co", "4a", 0, 0, 0], ["Fe", "4c", 0.25, 0.25, 0.25], ["Rh", "16e", 0.625, 0.625, 0.625], ["S", "16e", 0.385, 0.385, 0.385], ["S", "16e", 0.8658, 0.8658, 0.8658]], "relaxed_in": "r²SCAN", "starting_structure": "a calculated one from the Alexandria database"}, "values": {"anisotropy_constant_MJ_per_m3": null}, "ground_state": {"method": "r²SCAN", "program": "dft", "energy_above_hull_meV_per_atom": 0, "magnetic_order": "ferrimagnetic"}, "notes_on_the_results": {"notes": ["None of the figures below is given as a value, since r²SCAN loses the gap that the crystal has in its ground state.", "Spin–orbit coupling is added to the collinear state by second variation. In r²SCAN the spin moments within atomic spheres are Co −2.14, Fe 3.08 μB. The magnetic atoms are taken to be those of Co and Fe.", "The spins come out lying in the plane at right angles to a. Along a they cost 0.0174 meV per magnetic atom more, so K = −0.0233 MJ/m³, to within about 0.0127 from the k-points and their smearing. The order has less symmetry than the crystal, and these directions are for one of its domains.", "Orbital moments within atomic spheres, in second variation, with the spins along a and then along b, and positive where parallel to the atom's spin: Co 0.090 and 0.090; Fe 0.063 and 0.065 μB.", "In the calculated order, spins are opposed in all of the Co–Fe pairs at 4.27 Å. The real crystal's pattern can be another.", "The remaining notes are on the crystal's structure and ground state.", "A distortion to a lower symmetry strains the crystal by up to 0.2% and shifts atoms by up to 0.01 Å, which is averaged out in the structure that is given."]}, "run_times": {"this_property": ["r²SCAN single point with force-theorem magnetic anisotropy (14 atoms, 75 k-points, spin-polarised): 2.1 min on 4 vCPUs (AMD EPYC).", "r²SCAN single point with force-theorem magnetic anisotropy, 2 runs (14 atoms, 6×6×6 k-mesh, spin-polarised): 74 s and 3.6 min (12×12×12 k-mesh for the non-self-consistent bands) on 16 vCPUs (AMD EPYC).", "pymatgen, Ewald sums of magnetic dipoles: 1 s on 4 vCPUs (Intel Xeon).", "Together these used 85 vCPU-minutes."]}}